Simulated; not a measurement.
{"formula": "AlTaS4", "space_group": "P2/m", "property": "one free layer's structure and bands, and the energy to peel it off the crystal", "method": {"name": "r²SCAN+rVV10, with HSE06 for the gap that is marked so", "program": "dft", "known_error": "In our tests its exfoliation energies lay within the wide scatter of measurements for three crystals and 35% under the one measurement for a fourth, the gaps of 11 monolayers were on average a fifth narrower than tunnelling spectra give on a substrate (which itself narrows them), and the ionisation energies of three dichalcogenides were within 0.15 eV of the usual values on a substrate, so that with the narrow gaps their affinities came out 0.4 to 0.6 eV too large, while wide-gap BN's ionisation energy was 1.5 eV too small. Those tests were all without HSE06."}, "notes": ["The layer's other figures leave out spin–orbit coupling.", "The shortest contact between the crystal's layers is S–S.", "The layer was relaxed with about 14 Å of vacuum between its images, keeping its symmetry, and wasn't tested for distortions or unstable vibrations. Its cell is converged to about 0.3% by its stress, with any steps made between relaxations in fixed cells.", "The space group and the ground state are the bulk crystal's, as are the sizes of the errors in the later notes, though their warnings about the method hold for the layer too."], "caution": "Some of these results are doubtful; see the notes after them.", "values": {"exfoliation_energy_meV_per_Å2": 17.9, "exfoliation_energy_meV_per_atom": 62, "exfoliation_energy_from_a_better_stacking_meV_per_Å2": 19.6, "layer_band_gap_eV": 0.39, "layer_gap_is_direct": true, "layer_valence_top_at": "Γ", "layer_conduction_bottom_at": "Γ", "layer_band_gap_hse06_eV": 0.8, "layer_band_gap_with_spin_orbit_eV": 0.37, "layer_ionisation_energy_eV": 6.44, "layer_electron_affinity_eV": 6.05, "layer_magnetic_order": "none", "layer_thickness_between_outermost_nuclei_Å": 2.89, "layer_strain_when_freed_percent": 0.0, "layer_spacing_in_the_crystal_Å": 5.91, "shortest_contact_between_layers_Å": 3.65}, "structure": {"free_layer": {"layer_group_in_its_standard_setting": "p2/m11", "cell": {"a": 3.431, "b": 6.035, "gamma": 90.0}, "columns": ["element", "x", "y", "height_Å"], "atoms": [["Al", 0.0, 0.0, 0.0], ["Ta", 0.5, 0.5, 0.0], ["S", 0.0, 0.3398, -1.446], ["S", 0.5, 0.8398, -1.336], ["S", 0.5, 0.1602, 1.336], ["S", 0.0, 0.6602, 1.446]], "relaxed_in": "r²SCAN+rVV10"}, "bulk_crystal": {"cell": {"a": 6.035, "b": 3.431, "c": 6.254, "beta": 109.13}, "sites": [["Al", "1a", 0, 0, 0], ["Ta", "1e", 0.5, 0.5, 0], ["S", "2m", 0.2567, 0, 0.7553], ["S", "2n", 0.237, 0.5, 0.2262]], "relaxed_in": "r²SCAN+rVV10", "starting_structure": "a calculated one from the Alexandria database"}}, "ground_state": {"method": "r²SCAN+rVV10", "program": "dft", "energy_above_hull_meV_per_atom": 47, "magnetic_order": "none"}, "notes_on_the_results": {"notes": ["By an estimate from runs of rigid layers, the crystal would gain 1.8 meV/Å² by sliding its layers to another stacking.", "Where the edges lie is less sure than the gap, since other valleys may come close.", "In HSE06, by the DFT code, at the same positions and without spin–orbit coupling, the layer's gap is 0.80 eV, direct or nearly so. The crystal's gap in HSE06 is 0.57 eV.", "In the DFT code's r²SCAN+rVV10, the layer's gap is 0.37 eV with spin–orbit coupling and 0.39 eV without.", "The remaining notes are on the crystal's structure and ground state.", "In r²SCAN+rVV10, a gap as narrow as this crystal's is often half the real one, or less."]}, "run_times": {"this_property": ["r²SCAN+rVV10 single point, 10 runs (6 atoms): from 9 s (30 k-points) to 19 s (315 k-points) on 4 vCPUs (AMD EPYC), summing to 2.4 min.", "r²SCAN+rVV10 single point (6 atoms, 315 k-points): 8 s on 16 vCPUs (AMD EPYC).", "r²SCAN+rVV10 relaxation in a fixed cell, 3 runs (6 atoms, 45 k-points, cell with vacuum): from 6 s (2 steps) to 9 s (4 steps) on 16 vCPUs (AMD EPYC), summing to 21 s.", "r²SCAN+rVV10 single point with band energies, 2 runs (6 atoms, 45 k-points, bands at 114 k-points, cell with vacuum): 9 to 14 s each on 16 vCPUs (AMD EPYC).", "r²SCAN+rVV10 single point with band energies, 2 runs (6 atoms, 45 k-points, bands at 30 k-points, cell with vacuum): 15 s each on 4 vCPUs (AMD EPYC).", "HSE06 single point with band energies (6 atoms, 70 k-points, bands at 3 k-points): 18 s on 32 vCPUs (AMD EPYC).", "HSE06 single point with band energies, 2 runs (6 atoms, 128 k-points): 13 s (bands at 1 k-point) and 15 s (bands at 5 k-points) on 16 vCPUs (AMD EPYC).", "HSE06 single point (6 atoms, 70 k-points): 77 s on 32 vCPUs (AMD EPYC).", "HSE06 single point (6 atoms, 128 k-points): 29 s on 16 vCPUs (AMD EPYC).", "r²SCAN+rVV10+SOC single point with band energies (6 atoms, 30 k-points, bands at 12 k-points): 10 s on 16 vCPUs (AMD EPYC).", "Together these used 94 vCPU-minutes."]}}